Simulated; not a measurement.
{"formula": "Mg3In2Ga", "space_group": "Cmmm", "property": "orbital make-up of the electronic states", "method": {"name": "r²SCAN, with Löwdin's projections of the states", "program": "our DFT code", "known_error": "In our tests on 61 crystals, our DFT code and VASP agreed within 0.05 eV on a centre and 1 point on a share nine times in ten, but another choice of orbitals often changes a share by 10 to 60% of itself, and typically moves a centre by 0.1 eV, or by 0.3 for an early metal's d and 0.7 for a metal's p."}, "notes": ["Our DFT code projects the states on free atoms' orbitals, made orthogonal by Löwdin's method, and our own script averages over energy, so counts and shares are approximate.", "A shell's centre is the mean energy of the middle 80% of its filled states, over all its element's atoms, and its marks are the means around their 10% and 90% points. Its count includes its share of the bonds, so a formally empty shell has one too.", "Energies are from the Fermi level, and states are counted down to −17 eV. A shell may have gaps between its marks, so its centre is a mean and needn't be a level. Weight in a distant band can pull a mark far out, and the centre too.", "Densities of states are of both spins, and are converged to about 5%, except beside narrow peaks and in dips. Those at the Fermi level are averaged over about 0.1 eV, so beside a steep edge they take in its tail.", "The rest of the states lies in shells that aren't named, such as most elements' outer s, or in no orbital, as between the atoms. Most metals' empty p shells aren't projected on, so their neighbours' counts and shares take in part of that weight.", "These states are calculated without spin–orbit coupling, which would split In 5p."], "structure": {"cell": {"a": 4.417, "b": 13.491, "c": 8.585}, "sites": [["Mg", "4k", 0, 0, 0.2594], ["Mg", "8n", 0, 0.3303, 0.2678], ["In", "2b", 0.5, 0, 0], ["In", "2c", 0.5, 0, 0.5], ["In", "4i", 0, 0.167, 0], ["Ga", "4j", 0, 0.1675, 0.5]], "relaxed_in": "r²SCAN", "starting_structure": "a calculated one from the Alexandria database"}, "values": {"filled_shells": {"In 5s": {"electrons_per_atom": 1.4, "centre_eV": -5.47, "lower_mark_eV": -8.6, "upper_mark_eV": -1.4}, "In 5p": {"electrons_per_atom": 2.8, "centre_eV": -3.07, "lower_mark_eV": -7.0, "upper_mark_eV": -0.6}, "Ga 4s": {"electrons_per_atom": 1.5, "centre_eV": -5.86, "lower_mark_eV": -8.8, "upper_mark_eV": -1.6}, "Ga 4p": {"electrons_per_atom": 2.8, "centre_eV": -2.92, "lower_mark_eV": -6.8, "upper_mark_eV": -0.6}}, "states_at_the_fermi_level_per_eV_per_atom": 0.37, "mean_states_per_eV_per_atom_in_ranges_from_the_fermi_level": {"−1.5 to 0 eV": 0.36, "−0.3 to 0 eV": 0.38, "0 to 0.3 eV": 0.34, "0 to 1.5 eV": 0.37}, "shares_at_the_fermi_level_percent": {"In 5p": 39, "Ga 4p": 21, "In 5s": 9, "Ga 4s": 4, "the rest": 27}, "states_at_the_fermi_level_per_eV_per_atom_of_its_element": {"In 5s": 0.1, "In 5p": 0.44, "Ga 4s": 0.094, "Ga 4p": 0.48}}, "ground_state": {"method": "r²SCAN", "program": "our DFT code", "energy_above_hull_meV_per_atom": 26, "magnetic_order": "none"}, "notes_on_the_results": {"notes": ["Within 1.5 eV of the Fermi level the density of states, per eV and atom and averaged over about 0.1 eV, is highest (0.42) at +1.45 eV. Within 1.5 eV of the Fermi level it is lowest (0.31) at +0.30 eV."]}, "run_times": {"this_property": ["Our DFT code, r²SCAN single point with density of states (12 atoms, 324 k-points, 2,048-point k-mesh for the density of states): 38 s on 16 vCPUs (AMD EPYC)."]}}